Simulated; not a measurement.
{"kind": "a ferroelectric domain wall's energy and its barrier to moving", "material": "Zr₀.₇₅Hf₀.₂₅O₂ (ordered, with one Hf in each 12-atom cell)", "phase": "the polar orthorhombic phase (Pca2₁), with its long axis a, its polar and spacer layers of oxygen stacked along b, and its polar axis c. Its non-polar parent is taken as the cubic fluorite", "condition": "on its own relaxed lattice", "wall": "head-to-tail 90° wall on (011), a twin that exchanges b and c, by the operation (−a,c,b)", "domains": "B is A under the operation (−a,c,b) about a cation's site of the cubic fluorite. The tetragonal pattern is the oxygen columns' alternating shift along a.", "route": "As the wall moves, each oxygen stays within its own tetrahedron of cations.", "method": "Plane-wave PAW DFT at 0 K, with no applied field and no zero-point energy, in our DFT code, whose builds are named with the runs below. The main method is r²SCAN+rVV10, on whose forces the structures were relaxed. The periodic cell has 180 sites and two walls, and is 54 Å long. Its first two vectors are the single domain's, and its third was free. The two domains were joined at a plane and relaxed, from 1 start. The learned potential PET-MAD then relaxed 15 shaken or shifted copies of one wall, and DFT tried 2 of the other forms that it found. The step is a climbing elastic band of 9 images, on which one wall moves by 3.58 Å to its next like place, everywhere at once. PET-MAD relaxed 6 starting paths, and DFT 1 of them, with steps that the potential proposed. For those starts and steps, a rough term for long-range electric fields was added to the potential. All that was done again in r²SCAN and PBEsol, each from its own relaxed crystal. The values in LDA and HSE06 are single points on the main method's structures, stretched to each one's own lattice, which tend to agree better than separate relaxations would. Our DFT code's energies are on a 3×4×1 k-mesh through Γ, where the relaxations had it shifted, at a cutoff of 540 eV (510 in HSE06). Its search for lower electronic states was on for each of those points, which were closed shells, without spin. A real wall moves far more easily, by small nuclei and with the help of heat.", "numerical_checks": "In a few early wurtzites and PbTiO₃, VASP's wall energies and barriers on the same structures lay within 3% of these. In 19 walls a search three times as wide changed no energy by over 0.1%, and lowered no barrier by over 3.4 mJ/m² (7%). In short cells of 17 wurtzites and PbTiO₃ the RPA's wall energies lay 3 to 14% over r²SCAN's, and its barriers within 9%. In AgI, CuI and CuBr its energies were 25 to 290% higher, and its barriers up to 41%. In nine fluorites its energies lay within 3%, but for the Pbca wall's, which were about 10 mJ/m² (35 to 71%) lower, and its barriers were up to 54% higher. In longer cells GaN's values moved by under 1%, and the energy and barrier of PbTiO₃'s 90° wall by 1.5 and 11%.", "series": ["Domain walls in Zr₀.₇₅Hf₀.₂₅O₂ (ordered, with one Hf in each 12-atom cell), on its own relaxed lattice, changing the wall", "The head-to-tail 90° wall on (011), a twin that exchanges b and c, by the operation (−a,c,b), moving so that each oxygen stays within its own tetrahedron of cations, in crystals of the fluorite family on their own lattices, changing the crystal"], "lab_check": "No measured wall energy, barrier or binding energy was found for HfO₂ or ZrO₂, so these values are unchecked. Of the first twelve 180° walls calculated in Hf₀.₅Zr₀.₅O₂, the main method's lowest is the one that is locally Pbca, which is the one that has been imaged (PMC8814215). That is a weak test, since earlier calculations agree. A preprint's line scans find more La at two of HfO₂'s walls than in the domains (arXiv:2603.15041), and our mark, set beforehand, was that La paired with a vacancy binds by over 0.05 eV at more than half of the walls. It does so at four of the six that were calculated, one of them by only 0.07 eV, and the other two give no binding, since the vacancy hops. That too is weak, as it tests only a sign, and our rule for telling a hop was settled after those runs.", "wall_energy_mJ_per_m2": {"r²SCAN+rVV10": 546.6, "r²SCAN": 528.2, "PBEsol": 507.0, "LDA": 527.0, "HSE06": 523.6}, "energy_of_the_higher_form_that_the_plain_join_relaxed_to_mJ_per_m2": {"r²SCAN+rVV10": 571.2, "LDA": 547.1, "HSE06": 548.0}, "barrier_to_one_step_mJ_per_m2": {"r²SCAN+rVV10": 145.2, "r²SCAN": 137.0, "PBEsol": 134.0, "LDA": 136.7, "HSE06": 124.0}, "agreement": "The methods agree on the sign of the wall's energy, and span 7% of the largest value. The methods agree on the sign of the barrier, and span 15% of the largest value.", "frame": "The wall lies in the xy plane, with the domain A above it and B below, and a step moves it upwards, so that B grows. From the non-polar parent, A's cations are shifted against its anions towards +x, and B's towards −x, and at a 90° wall both towards +z as well. A row is a line of atoms along x.", "in_r²SCAN+rVV10": {"single_domain": {"lattice_Å": {"a": 5.261, "b": 5.05, "c": 5.073}, "change_of_polarisation_as_the_wall_passes_by_Berry_phases_µC_per_cm2": 76.4}, "expansion_across_the_wall_pm": 7, "offset_of_A's_cation_lattice_from_B's_along_x_and_y_pm": [32, -10], "rows_across_the_wall": {"columns": "element, height above the wall (Å), shift along x (Å) from the middle of its four cations in the cubic parent", "rows": ["O -7.4 0.010", "O -7.4 0.387", "O -5.6 0.009", "O -5.6 0.392", "O -3.9 0.002", "O -3.9 0.400", "O -2.1 -0.035", "O -2.1 0.308", "O -0.3 -0.231", "O -0.3 0.078", "O 1.5 -0.286", "O 1.5 -0.006", "O 3.3 -0.302", "O 3.3 -0.015", "O 5.1 -0.347", "O 5.1 -0.004", "O 6.9 -0.371", "O 6.9 -0.008", "O 8.7 -0.380", "O 8.7 -0.005"]}, "bonds_and_charges": {"about": "An ion's neighbours are the counter-ions within 1.27 times the mean of its three shortest bonds.", "in_a_domain": {"Hf": {"ions_by_number_of_neighbours": {"7": 1}, "shortest_mean_longest_bond_Å": [2.032, 2.145, 2.231], "least_and_most_Bader_charge": [2.73, 2.73]}, "Zr": {"ions_by_number_of_neighbours": {"7": 3}, "shortest_mean_longest_bond_Å": [2.034, 2.16, 2.257], "least_and_most_Bader_charge": [2.69, 2.69]}, "O": {"least_and_most_Bader_charge": [-1.36, -1.34]}}, "within_2.9_Å_of_the_wall": {"Zr": {"ions_by_number_of_neighbours": {"7": 4, "8": 1}, "shortest_mean_longest_bond_Å": [2.01, 2.181, 2.41], "least_and_most_Bader_charge": [2.68, 2.71]}, "O": {"least_and_most_Bader_charge": [-1.4, -1.31]}, "Hf": {"ions_by_number_of_neighbours": {"7": 1}, "shortest_mean_longest_bond_Å": [2.042, 2.14, 2.244], "least_and_most_Bader_charge": [2.73, 2.73]}}, "the_same_at_the_top_of_the_step": {"Hf": {"ions_by_number_of_neighbours": {"7": 1, "8": 1}, "shortest_mean_longest_bond_Å": [2.018, 2.192, 2.443], "least_and_most_Bader_charge": [2.73, 2.75]}, "Zr": {"ions_by_number_of_neighbours": {"7": 5, "8": 1}, "shortest_mean_longest_bond_Å": [2.011, 2.183, 2.69], "least_and_most_Bader_charge": [2.68, 2.7]}, "O": {"least_and_most_Bader_charge": [-1.39, -1.31]}}}, "step": {"wall's_area_in_the_cell_Å2": 37.7, "images'_energies_meV": [0, 45, 158, 122, 67, 169, 341, 290, 154, 34, 0], "share_of_the_step's_dipole_by_formal_charges": [0.0, 0.1, 0.27, 0.42, 0.51, 0.66, 0.86, 0.88, 0.92, 0.96, 1.0], "furthest_move": "O, by 1.43 Å", "field_that_would_tilt_every_image_below_the_start_to_first_order_MV_per_cm": 9.1}}, "in_r²SCAN": {"lattice_Å": {"a": 5.276, "b": 5.061, "c": 5.087}, "change_of_polarisation_as_the_wall_passes_by_Berry_phases_µC_per_cm2": 73.4}, "in_PBEsol": {"lattice_Å": {"a": 5.249, "b": 5.042, "c": 5.063}, "change_of_polarisation_as_the_wall_passes_by_Berry_phases_µC_per_cm2": 77.2}, "band_edges": {"about": "On the k-mesh, with the potentials lined up in the middles of the domains. The twins' steps in the potential leave a field in each domain, which moves the edges too.", "r²SCAN+rVV10": {"gap_of_a_single_domain_eV": 4.456, "gap_of_the_cell_with_walls_eV": 4.075, "shifts_of_its_valence_and_conduction_edges_eV": [0.09, -0.29], "rise_of_an_electron's_potential_energy_from_B_to_A_eV": 0.34}, "HSE06": {"gap_of_a_single_domain_eV": 5.578, "gap_of_the_cell_with_walls_eV": 5.182, "shifts_of_its_valence_and_conduction_edges_eV": [0.1, -0.29], "rise_of_an_electron's_potential_energy_from_B_to_A_eV": 0.37}}, "structure_in_r²SCAN+rVV10": {"about": "The atoms within 5.5 Å of the plane where the domains were joined, in Å.", "cell": [[7.158, 0.0, 0.0], [0.0, 5.261, 0.0], [3.631, -0.207, 53.893]], "atoms": ["Hf 3.198 -0.139 -4.426", "Zr -0.491 0.215 -4.570", "O 1.524 0.768 -5.109", "O 4.763 1.300 -4.615", "O 1.995 3.374 -4.671", "O 5.089 3.933 -4.359", "Zr 1.403 2.864 -2.621", "Zr 4.857 2.481 -2.756", "O 3.120 1.239 -2.682", "O -0.338 1.979 -3.327", "O 3.280 3.911 -2.670", "O 0.187 4.630 -2.856", "Hf -0.179 -0.062 -0.781", "Zr 3.515 -0.203 -0.902", "O 5.187 1.269 -1.013", "O 1.092 1.603 -1.021", "O 5.338 3.940 -1.144", "O 1.557 4.129 -0.880", "Zr 5.264 2.613 0.867", "Zr 1.608 2.472 0.856", "O 6.867 1.064 0.995", "O 3.015 0.756 0.792", "O 7.016 3.691 0.818", "O 3.426 3.285 0.351", "Hf 3.380 0.109 2.777", "Zr 7.038 -0.213 2.661", "O 1.547 1.420 2.761", "O 4.712 1.792 2.617", "O 1.769 4.055 2.503", "O 5.065 4.432 2.131", "Zr 1.712 2.727 4.417", "Zr 5.195 2.422 4.580", "O 3.317 1.146 4.619", "O 6.462 0.660 4.396", "O 3.566 3.777 4.349", "O 6.900 3.285 3.886"]}, "run_times": ["r²SCAN+rVV10 relaxation of the unit cell in our DFT code, with starts or steps proposed by the learned potential PET-MAD, and its Berry phases (12 atoms): 59 s on 8 vCPUs (AMD EPYC).", "r²SCAN+rVV10 relaxations and elastic bands of a clean wall in our DFT code, with starts or steps proposed by the learned potential PET-MAD and a rough term for long-range fields (180 atoms): 5,105 s on 16 vCPUs (AMD EPYC).", "r²SCAN+rVV10 single points in our DFT code, with a search for lower electronic states (180 atoms): 1,631 s on 16 vCPUs (Intel Xeon).", "LDA relaxation of the unit cell in our DFT code, with starts or steps proposed by the learned potential PET-MAD, and its Berry phases (12 atoms): 176 s on 8 vCPUs (Intel Xeon).", "LDA single points in our DFT code, with a search for lower electronic states (180 atoms): 321 s on 16 vCPUs (AMD EPYC).", "HSE06 relaxation of the unit cell in our DFT code, with starts or steps proposed by the learned potential PET-MAD (12 atoms): 83 s on 8 vCPUs (Intel Xeon).", "HSE06 single points in our DFT code, with a search for lower electronic states (180 atoms): 4,698 s on 60 vCPUs (Intel Xeon).", "r²SCAN relaxation of the unit cell in our DFT code, with starts or steps proposed by the learned potential PET-MAD, and its Berry phases (12 atoms): 52 s on 8 vCPUs (AMD EPYC).", "r²SCAN relaxations and elastic bands of a clean wall in our DFT code, with starts or steps proposed by the learned potential PET-MAD and a rough term for long-range fields (180 atoms): 9,766 s on 16 vCPUs (Intel Xeon).", "r²SCAN single points in our DFT code, with a search for lower electronic states (180 atoms): 2,699 s on 16 vCPUs (Intel Xeon).", "PBEsol relaxation of the unit cell in our DFT code, with starts or steps proposed by the learned potential PET-MAD, and its Berry phases (12 atoms): 159 s on 8 vCPUs (Intel Xeon).", "PBEsol relaxations and elastic bands of a clean wall in our DFT code, with starts or steps proposed by the learned potential PET-MAD and a rough term for long-range fields (180 atoms): 18,683 s on 16 vCPUs (Intel Xeon).", "PBEsol single points in our DFT code, with a search for lower electronic states (180 atoms): 453 s on 16 vCPUs (Intel Xeon)."]}